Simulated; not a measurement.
{"material": "P2₁/c MoO₂(100) on P6₃/mmc V₂GaC(0001)", "family": "joints between two conductors", "design": {"substrate": "V2GaC", "film": "MoO2", "fit": 1}, "method": "One abrupt interface between two stoichiometric slabs in vacuum, at 0 K, with the film strained to the substrate. Indices are on the axes of each space group's standard setting. Each crystal was relaxed beforehand in r²SCAN+rVV10 in VASP. The learned potential PET-MAD ranked its faces and endings, and with D3 chose the arrangement, and but for magnetic metals and some other magnets set the film's thinning and inner displacements and each slab's far face, which DFT holds as they are. r²SCAN+rVV10 in our DFT code (PAW, 480 eV, dipole correction) relaxed up to 6 Å on each side of the interface, and the same atoms of each slab alone, for up to three pairs of endings. The values are those of the pair with the highest work of separation less the cost of its two cuts, which is the potential's less what the bare slabs gain in DFT.", "check_against_measurements": {"summary": "The works were compared with published values for 30 pairs. The 6 pairs of solid elements, whose values rest on estimated surface energies, were 0.27 J/m² off (root mean square), but the 24 of a metal on a carbide, nitride or boride, mostly measured as liquid drops and then raised by 28% (the median by which the solid metals' calculated surface energies exceed their liquids' measured surface tensions), were 1.3 J/m² too high on average, and their differences hardly beat predicting none (1.15 against 1.26 J/m²). The work functions of 41 faces, nearly all of elements, were 0.31 eV off, and 0.11 eV too low on average. Works between other compounds, and the distance, are unchecked. About a fifth of the library was added after this comparison: most of its magnets, ordered alloys and semimetals, every crystal of over 24 atoms, and those with Pr, Nd or a noble gas.", "properties": {"work of separation": {"bar": "missed, with an error in a change of 1.18 J/m², against a bar of 0.45 and 1.44 for predicting no change", "least_change_taken_as_resolved": "1.45 J/m²"}, "contact potential": {"bar": "missed, with an error in a change of 0.41 eV, against a bar of 0.30 and 0.82 for predicting no change", "least_change_taken_as_resolved": "0.45 eV"}}}, "warnings": ["MoO₂ is taken to have no magnetic order, and so has no spin here, whether or not r²SCAN would give it a moment.", "Nothing tests how far the two crystals would react in time, or whether this interface could be grown. Other faces, endings or oxygen contents can give very different values."], "substrate": {"formula": "V2GaC", "space_group": "P6_3/mmc", "lattice_lengths_A": [2.912, 2.912, 12.758], "face": "(0001)", "cells_in_the_ending": 1, "outer_planes_before_relaxing": "V, C at 1.1 Å, V at 2.2 Å", "on_the_relaxed_bare_face": "each element's outermost atom lies at a depth of 0.0 Å for V, 1.0 Å for C and 4.3 Å for Ga", "bare_work_function_eV": 4.86}, "film": {"formula": "MoO2", "space_group": "P2_1/c", "lattice_lengths_A": [5.534, 4.865, 5.636], "face": "(100)", "cells_in_the_ending": 1, "outer_planes_before_relaxing": "O₂, Mo₂ at 0.8 Å, O₂ at 1.3 Å, O₂ at 2.4 Å", "on_the_relaxed_bare_face": "each element's outermost atom lies at a depth of 0.0 Å for O and 0.7 Å for Mo", "note": "The lattice lengths are the unstrained crystal's, and the bare levels the strained film's.", "bare_work_function_eV": 4.38}, "fit": "1 cell of MoO₂(100) on 4 of V₂GaC(0001), with [010] along [1-100], in 29.4 Å² and 68 atoms; the film is strained by +3.7% and +3.3% in the plane and −2.5% along its normal", "values": {"work_of_separation_J_per_m2": 3.56, "shortest_distance_across_A": 2.08, "contact_potential_eV": -0.48}, "standard_errors": {}, "definitions": {"work_of_separation_J_per_m2": "The energy to part the interface into two relaxed slabs, with the film still strained.", "shortest_distance_across_A": "The shortest distance between an atom of the substrate and one of the film.", "contact_potential_eV": "The film's work function less the substrate's, on the bare faces that join."}, "search": ["the learned potential PET-MAD, with D3's dispersion, relaxed 32 placings of 2 pairs of endings, and has a work of separation of 4.03 J/m² for this one", "V₂GaC ends, before relaxing and in one cell of its face, in V, C at 1.1 Å, V at 2.2 Å", "MoO₂ ends, before relaxing and in one cell of its face, in O₂, Mo₂ at 0.8 Å, O₂ at 1.3 Å, O₂ at 2.4 Å"], "other_endings": [], "bonding": "shortest distance across 2.08 Å (O–V, the film's atom first); contacts within 1.17 times their covalent radii and 0.7 Å of both atoms' shortest: O–V 20.4 per nm² at 2.08–2.14 Å, Mo–V 6.8 per nm² at 2.49–2.79 Å", "structure": {"cell_A": [[0.0, 5.044, 0.0], [-5.824, 0.0, 0.0], [0.0, 0.0, 38.4]], "symbols": "Ga V C V Ga V C V Ga V C V Ga V C V Ga V C V Ga V C V Ga V C V Ga V C V O O Mo Mo O O O O Mo Mo O O O O Mo Mo O O O O Mo Mo O O O O Mo Mo O O O O Mo Mo O O", "substrate_atoms": 32, "positions_from_the_learned_potential_A": [[-2.91, 1.69, 6.64], [-1.46, 0.84, 8.73], [-2.91, 0.0, 9.83], [-2.91, 1.68, 10.93], [-1.46, 0.85, 13.03], [-2.92, 1.71, 15.14], [-2.92, 0.02, 16.16], [-1.48, 0.81, 17.29], [-4.37, 4.21, 6.64], [-2.91, 3.37, 8.73], [-4.37, 2.52, 9.83], [-4.37, 4.21, 10.93], [-2.92, 3.36, 13.02], [-4.37, 4.18, 15.12], [-4.37, 2.51, 16.25], [-2.87, 3.41, 17.27], [-5.82, 1.69, 6.64], [-4.37, 0.84, 8.73], [-0.0, 0.0, 9.83], [-0.0, 1.68, 10.93], [-4.37, 0.84, 13.03], [-5.81, 1.7, 15.15], [-0.0, 5.04, 16.2], [-4.38, 0.78, 17.34], [-1.46, 4.21, 6.64], [-0.0, 3.37, 8.73], [-1.46, 2.52, 9.83], [-1.46, 4.21, 10.93], [-5.82, 3.35, 13.02], [-1.45, 4.19, 15.1], [-1.44, 2.51, 16.22], [-0.0, 3.4, 17.34], [-2.87, 1.52, 31.76], [-5.78, 1.71, 31.76], [-4.49, 0.54, 31.08], [-1.58, 2.69, 31.07], [-3.14, 3.99, 30.65], [-0.23, 4.28, 30.65], [-1.18, 1.77, 29.47], [-4.09, 1.46, 29.47], [-5.69, 0.26, 28.95], [-2.78, 2.97, 28.95], [-1.59, 4.38, 28.26], [-4.5, 3.9, 28.26], [-5.76, 1.35, 27.19], [-2.84, 1.88, 27.19], [-1.67, 0.4, 26.45], [-4.58, 2.83, 26.45], [-0.35, 3.97, 25.92], [-3.27, 4.3, 25.91], [-4.16, 1.79, 24.83], [-1.23, 1.45, 24.83], [-2.83, 0.31, 24.29], [-5.75, 2.93, 24.29], [-4.56, 4.38, 23.54], [-1.64, 3.91, 23.54], [-2.93, 1.39, 22.52], [-0.02, 1.83, 22.51], [-4.63, 0.39, 21.8], [-1.68, 2.85, 21.8], [-3.25, 4.05, 21.17], [-0.32, 4.18, 21.16], [-1.41, 1.66, 20.18], [-4.32, 1.55, 20.17], [-0.04, 0.4, 19.63], [-2.98, 2.79, 19.67], [-1.48, 4.25, 18.6], [-4.37, 4.15, 18.6]], "relaxed_positions_A": [[-2.91, 1.69, 6.64], [-1.46, 0.84, 8.73], [-2.91, 0.0, 9.83], [-2.91, 1.68, 10.93], [-1.45, 0.85, 13.02], [-2.92, 1.71, 15.13], [-2.92, 0.02, 16.14], [-1.49, 0.79, 17.28], [-4.37, 4.21, 6.64], [-2.91, 3.37, 8.73], [-4.37, 2.52, 9.83], [-4.37, 4.21, 10.93], [-2.92, 3.37, 13.01], [-4.38, 4.2, 15.11], [-4.37, 2.51, 16.23], [-2.89, 3.42, 17.26], [-5.82, 1.69, 6.64], [-4.37, 0.84, 8.73], [-0.0, 0.0, 9.83], [-0.0, 1.68, 10.93], [-4.38, 0.85, 13.02], [-5.82, 1.7, 15.15], [0.0, 5.05, 16.2], [-4.36, 0.77, 17.31], [-1.46, 4.21, 6.64], [0.0, 3.37, 8.73], [-1.46, 2.52, 9.83], [-1.46, 4.21, 10.93], [-5.82, 3.35, 13.01], [-1.44, 4.2, 15.1], [-1.46, 2.52, 16.21], [-0.01, 3.41, 17.31], [-2.87, 1.51, 31.73], [-5.78, 1.7, 31.73], [-4.49, 0.53, 31.05], [-1.58, 2.68, 31.05], [-3.14, 3.98, 30.63], [-0.23, 4.27, 30.62], [-1.18, 1.76, 29.44], [-4.09, 1.45, 29.45], [-5.69, 0.26, 28.93], [-2.78, 2.96, 28.93], [-1.59, 4.37, 28.23], [-4.5, 3.89, 28.23], [-5.76, 1.34, 27.17], [-2.84, 1.87, 27.17], [-1.67, 0.39, 26.43], [-4.58, 2.82, 26.42], [-0.35, 3.96, 25.9], [-3.27, 4.3, 25.89], [-4.16, 1.78, 24.81], [-1.23, 1.44, 24.81], [-2.83, 0.3, 24.27], [-5.75, 2.92, 24.27], [-4.58, 4.37, 23.54], [-1.65, 3.89, 23.54], [-2.92, 1.38, 22.49], [-0.02, 1.83, 22.49], [-4.63, 0.38, 21.78], [-1.69, 2.84, 21.79], [-3.26, 4.02, 21.18], [-0.34, 4.21, 21.17], [-1.38, 1.68, 20.16], [-4.3, 1.54, 20.15], [-0.03, 0.4, 19.64], [-2.97, 2.79, 19.67], [-1.49, 4.23, 18.6], [-4.38, 4.14, 18.61]], "largest_force_eV_per_A": 0.043}, "run_times": ["structure search with the learned potential PET-MAD and D3 (68 atoms): 174 s on 16 vCPUs (AMD EPYC).", "r²SCAN+rVV10 relaxation of a slab in our DFT code, 3 runs (32 to 68 atoms): 38 to 164 s each on 16 vCPUs (Intel Xeon).", "r²SCAN+rVV10 single point of a slab in our DFT code, 3 runs (32 to 68 atoms): 15 to 170 s each on 16 vCPUs (AMD EPYC, Intel Xeon)."]}